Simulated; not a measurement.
{"formula": "Ca2SeBr2", "space_group": "P-3m1", "property": "one free layer's structure and bands, and the energy to peel it off the crystal", "method": {"name": "r²SCAN+rVV10, with HSE06 for the gap that is marked so", "program": "dft", "known_error": "In our tests its exfoliation energies lay within the wide scatter of measurements for three crystals and 35% under the one measurement for a fourth, the gaps of 11 monolayers were on average a fifth narrower than tunnelling spectra give on a substrate (which itself narrows them), and the ionisation energies of three dichalcogenides were within 0.15 eV of the usual values on a substrate, so that with the narrow gaps their affinities came out 0.4 to 0.6 eV too large, while wide-gap BN's ionisation energy was 1.5 eV too small. Those tests were all without HSE06."}, "notes": ["The layer's values leave out spin–orbit coupling.", "The shortest contact between the crystal's layers is Br–Br.", "The layer was relaxed with about 14 Å of vacuum between its images, keeping its symmetry, and wasn't tested for distortions or unstable vibrations. Its cell is converged to about 0.3% by its stress, with any steps made between relaxations in fixed cells.", "The space group and the ground state are the bulk crystal's, as are the sizes of the errors in the later notes, though their warnings about the method hold for the layer too.", "The remaining notes are on the crystal's structure and ground state.", "The gap in r²SCAN+rVV10 is typically 20 to 30% too narrow, by our tests."], "caution": "Some of these results are doubtful; see the notes after them.", "values": {"exfoliation_energy_meV_per_Å2": 11.2, "exfoliation_energy_meV_per_atom": 34, "layer_band_gap_eV": 3.73, "layer_gap_is_direct": false, "layer_least_direct_gap_eV": 4.34, "layer_valence_top_at": "Γ", "layer_conduction_bottom_at": "M", "layer_band_gap_hse06_eV": 4.34, "layer_ionisation_energy_eV": 7.02, "layer_electron_affinity_eV": 3.29, "layer_magnetic_order": "none", "layer_thickness_between_outermost_nuclei_Å": 6.56, "layer_strain_when_freed_percent": -0.2, "layer_spacing_in_the_crystal_Å": 9.66, "shortest_contact_between_layers_Å": 3.96}, "structure": {"free_layer": {"layer_group_in_its_standard_setting": "p-3m1", "cell": {"a": 4.194, "b": 4.194, "gamma": 120.0}, "columns": ["element", "x", "y", "height_Å"], "atoms": [["Ca", 0.6667, 0.3333, -1.712], ["Ca", 0.3333, 0.6667, 1.712], ["Se", 0.0, 0.0, 0.0], ["Br", 0.3333, 0.6667, -3.281], ["Br", 0.6667, 0.3333, 3.281]], "relaxed_in": "r²SCAN+rVV10"}, "bulk_crystal": {"cell": {"a": 4.202, "c": 9.659}, "sites": [["Ca", "2d", "1/3", "2/3", 0.1768], ["Se", "1a", 0, 0, 0], ["Br", "2d", "1/3", "2/3", 0.6618]], "relaxed_in": "r²SCAN+rVV10", "starting_structure": "a calculated one from the Alexandria database"}}, "ground_state": {"method": "r²SCAN+rVV10", "program": "dft", "energy_above_hull_meV_per_atom": 2, "magnetic_order": "none"}, "notes_on_the_results": {"notes": ["Where the edges lie is less sure than the gap, since other valleys may come close.", "In HSE06, by the DFT code, at the same positions and without spin–orbit coupling, the layer's gap is 4.34 eV, indirect by 0.65 eV. The crystal's gap in HSE06 is 4.24 eV.", "The remaining notes are on the crystal's structure and ground state.", "The crystal's relaxation began in space group C2/m with 5 atoms in the primitive cell, and ended within 0.03 Å of the higher symmetry of space group P-3m1."]}, "run_times": {"this_property": ["r²SCAN+rVV10 single point, 7 runs (5 atoms): from 8 s to 10 s (both of those: 108 k-points) on 4 vCPUs (Intel Xeon), summing to 63 s.", "r²SCAN+rVV10 relaxation in a fixed cell, 3 runs (5 atoms, 36 k-points, cell with vacuum): from 11 s (3 steps) to 14 s (4 steps) on 4 vCPUs (Intel Xeon), summing to 38 s.", "r²SCAN+rVV10 single point with band energies, 2 runs (5 atoms, 36 k-points, cell with vacuum): 12 s (bands at 15 k-points) and 14 s (bands at 32 k-points) on 4 vCPUs (Intel Xeon).", "HSE06 single point with band energies, 2 runs (5 atoms, bands at 2 k-points): 10 s (25 k-points, cell with vacuum) and 12 s (42 k-points) on 16 vCPUs (Intel Xeon).", "Together these used 14 vCPU-minutes."]}}